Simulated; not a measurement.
{"series": "The residual resistivity of TiSi2 (C54) with Ar on sites of Si", "what_changes": "their number", "about": "These values are gathered from the members' own records, and the series may have further members that aren't given here. A pair of members is compared in the methods that have both. The methods disagree on it if two put it in opposite orders, each by more than any stated margin, and it's otherwise too close to tell if one is within that margin. Signs are counted likewise. A percentage is null where the mean size is within the margin. Agreement between methods doesn't show that they're right.", "quantities": [{"quantity": "the residual resistivity, in µΩ·cm", "methods_and_checks": ["The Kubo–Greenwood formula on plane-wave DFT in VASP, with our own extrapolation from an added scattering rate η to none, in three random supercells of about 200 sites, with their atoms at rest after relaxations by a learned potential and then PBEsol. The cells' scatter leaves a value unsure by several per cent or more, in all the methods alike, so close members' order is unsure. We didn't calculate whether a crystal would hold so much disorder. We compared about 680 of our results with about 3 defects for each 100 sites, in PBEsol, with the dilute limit by another method and program, which they needn't match exactly. In hosts with ample carriers, about 530 defects with no spin gave a median of 0.99 times that limit, with four fifths between 0.78 and 1.22 times, and all between 0.3 and 2.5. Another 70 weak scatterers, whose limit is under 5 µΩ·cm, gave 0.8 to 2.3 times, and 34 that were run with spin 0.2 to 1.9. In semimetals and other hosts with few carriers, 46 gave 0.1 to 3.3 times. That leaves out the cases that we call unresolved and ten whose guests lay in another place, and no larger amount was compared. The functionals share these errors, so their spread is no bound on them. This method narrowly passed its lab check on crystals. r²SCAN (or PBEsol, for three with moments) was off by a factor of 1.32 on average, where our limit for passing is 1.35, against the measured residual resistivities of 21 crystals with 2 to 26% of vacancies or solutes. It gave 0.6 to 1.3 times the measured value, but 3.5 times for one nitride whose perfect crystal is unstable. It put in the right order all ten pairs that differ only in amount, and whose measured values differ by over 20%. None had interstitials or exchanged atoms, and none was of NiAl, TiN, Ru, Mo, Rh or Ir."], "members": [{"member": "2.9 for each 100 of all its sites, which is 4% of its Si sites", "r²SCAN": 81.6, "PBEsol": 79.3, "LDA": 79.8}, {"member": "6.2 for each 100 of all its sites, which is 9% of its Si sites", "note": "In the relaxation up to 10 of a cell's atoms on sites moved by over 0.6 Å, so many of its defects may have changed their form, and the name says only how they began.", "r²SCAN": 145.0, "PBEsol": 141.0, "LDA": 142.0}], "agreement": {"margin": 2.0, "all methods": {"on_each_member's_sign": {"agree": 2, "disagree": 0}, "on_each_pair's_order": {"agree": 1, "disagree": 0}}, "PBEsol against r²SCAN": {"on_each_member's_sign": {"agree": 2, "disagree": 0}, "on_each_pair's_order": {"agree": 1, "disagree": 0}, "mean_difference": -3.15, "mean_absolute_difference_as_percent_of_the_mean_size": 2.8, "mean_absolute_difference_in_changes_between_members_as_percent_of_their_mean_size": 2.7}, "LDA against r²SCAN": {"on_each_member's_sign": {"agree": 2, "disagree": 0}, "on_each_pair's_order": {"agree": 1, "disagree": 0}, "mean_difference": -2.4, "mean_absolute_difference_as_percent_of_the_mean_size": 2.1, "mean_absolute_difference_in_changes_between_members_as_percent_of_their_mean_size": 1.9}}}]}